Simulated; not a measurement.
{"formula": "Pd2TeSe2", "space_group": "P2_1/m", "property": "band gap", "method": {"name": "HSE06, without phonons or spin–orbit coupling, but for the values that name the coupling", "program": "dft", "known_error": "In our tests HSE06 closed several narrow gaps, of up to 0.3 eV, and an optical one of 0.75 eV. A zero can also be false where the real crystal has a lower symmetry."}, "notes": ["The calculation keeps the crystal's symmetry, so it could miss a gap that needs orbitals or charges to order, or atoms to pair."], "values": {"band_gap_eV": 0.0, "band_gap_with_spin_orbit_eV": 0.0}, "structure": {"cell": {"a": 6.909, "b": 3.949, "c": 8.742, "beta": 109.01}, "sites": [["Pd", "2e", 0.0698, 0.25, 0.399], ["Pd", "2e", 0.7365, 0.25, 0.9918], ["Te", "2e", 0.0049, 0.25, 0.8323], ["Se", "2e", 0.4963, 0.25, 0.1591], ["Se", "2e", 0.7197, 0.25, 0.4495]], "relaxed_in": "r²SCAN", "starting_structure": "a calculated one from the Alexandria database"}, "ground_state": {"method": "r²SCAN", "program": "dft", "energy_above_hull_meV_per_atom": 119, "band_gap_eV": 0.0, "band_gap_with_spin_orbit_eV": 0.0, "magnetic_order": "none"}, "notes_on_the_results": {"notes": ["When HSE06 is made self-consistent with spin–orbit coupling, there is still no gap."]}, "run_times": {"this_property": ["HSE06 single point with band energies (10 atoms, 72 k-points, bands at 9 k-points): 28 s on 16 vCPUs (AMD EPYC).", "HSE06 single point (10 atoms, 72 k-points): 22 s on 16 vCPUs (AMD EPYC).", "r²SCAN+SOC single point with band energies (10 atoms, 120 k-points, with a search for the band edges over many further k-points): 53 s on 16 vCPUs (Intel Xeon).", "HSE06+SOC single point with band energies (10 atoms, 72 k-points, bands at 2 k-points): 4.5 min on 32 vCPUs (Intel Xeon).", "Together these used 2.9 vCPU-hours."]}}